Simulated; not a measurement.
{"formula": "CaY2SnO6", "space_group": "R3", "property": "electronic permittivity and Born charges", "method": {"name": "HSE06 perturbation theory, with the ions held, on the structure from r²SCAN", "program": "dft", "known_error": "In our tests of HSE06 on 19 crystals without moments, the electronic permittivity was typically 2% from the measured one, and at worst 35% too low."}, "notes": ["The indices and the reflectance, at normal incidence, hold well below the gap and above the vibrations, and the polarisability is by Clausius and Mossotti's relation. A single permittivity is a mean over directions, and the single index and the reflectance follow from the mean electronic permittivity. The principal indices are listed lowest first, and the birefringence is their spread.", "Tensors have x along a and y in the plane of a and b, and a Born tensor is that of the atom at its site's listed position, with a row for each direction of the field. An element's sites are numbered in the structure's order.", "The structure's stability wasn't tested in HSE06.", "The values leave out spin–orbit coupling.", "The remaining notes are on the crystal's structure and ground state.", "The gap in r²SCAN is typically 20 to 30% too narrow, by our tests."], "caution": "Some of these results are doubtful; see the notes after them.", "structure": {"cell": {"a": 5.678, "c": 14.918}, "sites": [["Ca", "3a", 0, 0, 0], ["Y", "3a", 0, 0, 0.2184], ["Y", "3a", 0, 0, 0.7219], ["Sn", "3a", 0, 0, 0.5111], ["O", "9b", 0.0051, 0.3704, 0.7792], ["O", "9b", 0.0553, 0.6689, 0.2723]], "relaxed_in": "r²SCAN", "starting_structure": "a calculated one from the Alexandria database"}, "values": {"electronic_permittivity": 3.58, "refractive_index": 1.89, "principal_refractive_indices": [1.86, 1.907, 1.907], "birefringence": 0.046, "reflectance_below_the_gap": 0.095, "electronic_polarisability_Å3_per_formula_unit": 15.3, "electronic_permittivity_tensor": [[3.64, 0, 0], [0, 3.64, 0], [0, 0, 3.46]], "born_charges_e": [{"site": "Ca", "mean": 2.43, "tensor": [[2.48, 0.1, 0], [-0.1, 2.48, 0], [0, 0, 2.34]]}, {"site": "Y1", "mean": 3.67, "tensor": [[3.97, -0.14, 0], [0.14, 3.97, 0], [0, 0, 3.07]]}, {"site": "Y2", "mean": 3.79, "tensor": [[3.71, -0.05, 0], [0.05, 3.71, 0], [0, 0, 3.93]]}, {"site": "Sn", "mean": 3.94, "tensor": [[3.99, 0.09, 0], [-0.09, 3.99, 0], [0, 0, 3.84]]}, {"site": "O1", "mean": -2.3, "tensor": [[-2.43, 0, 0.42], [-0.02, -2.34, -0.37], [0.51, -0.44, -2.13]]}, {"site": "O2", "mean": -2.31, "tensor": [[-2.59, 0.26, -0.12], [0.29, -2.09, 0.36], [-0.06, 0.39, -2.26]]}]}, "ground_state": {"method": "r²SCAN", "program": "dft", "energy_above_hull_meV_per_atom": 58, "magnetic_order": "none"}, "notes_on_the_results": {"notes": ["Those differ slightly, which adds to the error of any difference between the runs, and can by itself fail a check.", "The field's first k-mesh was too coarse, so HSE06's response is from a finer one."]}, "run_times": {"this_property": ["HSE06 single point (10 atoms, 16 k-points): 6 s on 16 vCPUs (AMD EPYC).", "HSE06 DFPT permittivity and Born charges with their ground state (10 atoms, 16 k-points): 93 s on 16 vCPUs (AMD EPYC).", "HSE06 DFPT permittivity and Born charges with their ground state (10 atoms, 4×4×4 k-mesh, further k-points of its own for the field's response): 32 s on 16 vCPUs (AMD EPYC).", "Together these used 35 vCPU-minutes."]}}